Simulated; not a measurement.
{"formula": "SrSn5Se6", "space_group": "C2/m", "property": "relaxed structure and formation energy", "method": {"name": "r²SCAN+rVV10", "program": "dft", "known_error": "On compounds with a large volume per atom in our tests, it missed measured formation enthalpies by 0.06 eV per atom and volumes by 1.7% on average. Its competing phases and elements may have used any of our builds. Put on one zero, their energies agreed within 0.13 meV per atom in nine of ten, but about one magnetic run in fifty ended in another state."}, "notes": ["A learned potential took the relaxation's first steps, and DFT finished it. No distortion of lower symmetry was looked for, except any that an order of spins or orbitals brings, so the crystal may be unstable against one.", "The values with spin–orbit coupling rest on a further run, with no atom moved. All the others leave it out.", "The hull is built from a list of measured and predicted phases of these elements, in the same method. Most of those were relaxed by a learned potential and then loosely by DFT, which in a few left the potential's cell as it was.", "A label such as Sn1 counts that element's sites, in the structure's order.", "The formation energy is relative to fcc Sr (ferromagnetic in r²SCAN+rVV10, unlike the real metal; the moments lower that metal by about 8 meV per Sr atom), grey Sn and trigonal Se.", "Our list of phases has no other structure of this formula, so none was compared."], "caution": "Some of these results are doubtful; see the notes after them.", "values": {"formation_energy_eV_per_atom": -0.74, "energy_above_hull_meV_per_atom": 57, "cohesive_energy_eV_per_atom": 3.7, "band_gap_eV": 0.21, "gap_is_direct": true, "least_direct_gap_eV": 0.21, "density_g_per_cm3": 5.78, "volume_Å3_per_atom": 27.64, "magnetic_order": "none", "formation_energy_with_spin_orbit_eV_per_atom": -0.73, "band_gap_with_spin_orbit_eV": 0.16, "least_direct_gap_with_spin_orbit_eV": 0.16, "dimensions_of_bonding": 3, "is_polar": false, "nearest_neighbours_Å": {"Sn–Se": 2.99, "Sr–Se": 3.06}, "neighbours": {"Sr": "6 Se (2 at 3.06 and 4 at 3.07 Å) [SrSe₆ octahedron]", "Sn1": "6 Se (2 at 2.99 and 4 at 3.03 Å) [SnSe₆ octahedron]", "Sn2": "6 Se (2 at 3.00 and 4 at 3.02 Å) [SnSe₆ octahedron]", "Sn3": "6 Se (2 at 2.99 and 4 at 3.03 Å) [SnSe₆ octahedron]", "Se1": "5 Sn (1 at 2.99, 2 at 3.00 and 2 at 3.03 Å) and 1 Sr at 3.06 Å", "Se2": "5 Sn (1 at 2.99, 2 at 3.02 and 2 at 3.03 Å) and 1 Sr at 3.07 Å"}, "lowest_mixture_of_other_formulas": [{"formula": "SnSe", "space_group": "Pnma", "share_of_atoms": 0.833, "formation_energy_eV_per_atom": -0.478, "structure_is_from": "the Materials Project"}, {"formula": "SrSe", "space_group": "Fm-3m", "share_of_atoms": 0.167, "formation_energy_eV_per_atom": -2.388, "structure_is_from": "the Materials Project"}], "energy_above_that_mixture_meV_per_atom": 57}, "structure": {"cell": {"a": 7.409, "b": 12.823, "c": 7.404, "beta": 109.45}, "sites": [["Sr", "2a", 0, 0, 0], ["Sn", "2d", 0, 0.5, 0.5], ["Sn", "4g", 0, 0.3336, 0], ["Sn", "4h", 0, 0.1654, 0.5], ["Se", "4i", 0.2559, 0, 0.7498], ["Se", "8j", 0.2463, 0.3305, 0.7471]], "relaxed_in": "r²SCAN+rVV10", "before_relaxation": {"source": "a calculated one from the Alexandria database", "space_group": "C2/m", "cell": {"a": 7.488, "b": 12.961, "c": 7.487, "beta": 109.45}, "sites": [["Sr", "2a", 0, 0, 0], ["Sn", "2d", 0, 0.5, 0.5], ["Sn", "4g", 0, 0.3328, 0], ["Sn", "4h", 0, 0.1647, 0.5], ["Se", "4i", 0.2552, 0, 0.7487], ["Se", "8j", 0.2467, 0.3306, 0.7476]]}}, "notes_on_the_results": {"notes": ["With a gap as narrow as this crystal's, r²SCAN+rVV10 can put the wrong valley lowest, as it does in Ge.", "Through its 6 Se, Sr shares edges with 12 Sn, and corners with 6 Sn. Through their 6 Se, Sn1 and Sn3 each share edges with 2 Sr and 10 Sn, and corners with 2 Sr and 4 Sn (Sn–Se–Sn 178°). Through its 6 Se, Sn2 shares edges with 3 Sr and 9 Sn, and corners with 6 Sn (Sn–Se–Sn 178°).", "The relaxed crystal is itself among the listed phases, one from Alexandria.", "No moments survive from a start with parallel spins.", "The band gap is direct, at the zone-boundary point k = (0, 1, 0). Here k is in the reciprocal axes of the conventional cell.", "Spin–orbit coupling changes the gap by at most a third, and on average narrows the direct gaps by under a third of the least one, so the bands are taken not to be inverted by it.", "In r²SCAN+rVV10, a gap as narrow as this crystal's is often half the real one, or less."]}, "run_times": {"relaxation_and_ground_state": ["The learned potential PET-MAD, first guess at the structure, which DFT may not use (12 atoms): 19 s on 4 vCPUs (Intel Xeon).", "r²SCAN+rVV10 single point, 4 runs (12 atoms): from 10 s (36 k-points, light settings) to 17 s (36 k-points, spin-polarised, light settings) on 4 vCPUs (AMD EPYC), summing to 56 s.", "r²SCAN+rVV10 single point (12 atoms, 5×5×5 k-mesh): 9 s on 16 vCPUs (AMD EPYC).", "r²SCAN+rVV10 relaxation (12 atoms, 4×4×4 k-mesh, 8 steps): 19 s on 16 vCPUs (AMD EPYC).", "r²SCAN+rVV10 single point with band energies, 2 runs (12 atoms, 80 k-points): 10 s (bands at 10 k-points) and 19 s (bands at 129 k-points) on 16 vCPUs (AMD EPYC).", "r²SCAN+rVV10 single point with band energies (12 atoms, 80 k-points, bands at 5 k-points): 21 s on 4 vCPUs (AMD EPYC).", "r²SCAN+rVV10+SOC single point with band energies, 2 runs (12 atoms, 36 k-points): 19 s (bands at 9 k-points) and 27 s (with a search for the band edges over many further k-points) on 16 vCPUs (AMD EPYC).", "Together these used 34 vCPU-minutes."]}}